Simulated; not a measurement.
{"formula": "MnAl5", "space_group": "P6_322", "property": "orbital make-up of the electronic states", "method": {"name": "r²SCAN, with Löwdin's projections of the states", "program": "our DFT code", "known_error": "In our tests on 61 crystals, our DFT code and VASP agreed within 0.05 eV on a centre and 1 point on a share nine times in ten, but another choice of orbitals often changes a share by 10 to 60% of itself, and typically moves a centre by 0.1 eV, or by 0.3 for an early metal's d and 0.7 for a metal's p."}, "notes": ["Our DFT code projects the states on free atoms' orbitals, made orthogonal by Löwdin's method, and our own script averages over energy, so counts and shares are approximate.", "A shell's centre is the mean energy of the middle 80% of its filled states, over all its element's atoms, and its marks are the means around their 10% and 90% points. Its count includes its share of the bonds, so a formally empty shell has one too.", "Energies are from the Fermi level, and states are counted down to −12 eV, or −17 for Al 3p. A shell may have gaps between its marks, so its centre is a mean and needn't be a level. Weight in a distant band can pull a mark far out, and the centre too.", "Densities of states are of both spins, and are converged to about 5%, except beside narrow peaks and in dips. Those at the Fermi level are averaged over about 0.1 eV, so beside a steep edge they take in its tail.", "The rest of the states lies in shells that aren't named, such as most elements' outer s, or in no orbital, as between the atoms. Most metals' empty p shells aren't projected on, so their neighbours' counts and shares take in part of that weight.", "The remaining notes are on the crystal's structure and ground state.", "r²SCAN can give a metal moments that are too large, or that the real one lacks, and can choose the wrong order."], "caution": "The crystal's structure or ground state is in some doubt; see the notes after the results.", "structure": {"cell": {"a": 4.81, "c": 8.942}, "sites": [["Mn", "2c", "1/3", "2/3", 0.25], ["Al", "2b", 0, 0, 0.25], ["Al", "2d", "1/3", "2/3", 0.75], ["Al", "6g", 0.6592, 0, 0]], "relaxed_in": "r²SCAN", "starting_structure": "a calculated one from the Open Quantum Materials Database"}, "values": {"filled_shells": {"Mn 3d": {"electrons_per_atom": 5.9, "centre_eV": -2.46, "lower_mark_eV": -4.1, "upper_mark_eV": -0.6}, "Al 3p": {"electrons_per_atom": 2.2, "centre_eV": -4.48, "lower_mark_eV": -8.9, "upper_mark_eV": -1.0}}, "states_at_the_fermi_level_per_eV_per_atom": 0.39, "mean_states_per_eV_per_atom_in_ranges_from_the_fermi_level": {"−1.5 to 0 eV": 0.44, "−0.3 to 0 eV": 0.41, "0 to 0.3 eV": 0.33, "0 to 1.5 eV": 0.43}, "shares_at_the_fermi_level_percent": {"Al 3p": 41, "Mn 3d": 36, "the rest": 23}, "states_at_the_fermi_level_per_eV_per_atom_of_its_element": {"Mn 3d": 0.85, "Al 3p": 0.19}}, "ground_state": {"method": "r²SCAN", "program": "our DFT code", "energy_above_hull_meV_per_atom": 43, "magnetic_order": "antiferromagnetic"}, "notes_on_the_results": {"notes": ["Within 1.5 eV of the Fermi level the density of states, per eV and atom and averaged over about 0.1 eV, is highest (0.67) at the upper end of that range. Within 1.5 eV of the Fermi level it is lowest (0.27) at +0.30 eV.", "The remaining notes are on the crystal's structure and ground state.", "In its magnetic order, a distortion strains the crystal by up to 0.8% and shifts atoms by up to 0.01 Å, which is averaged out in the structure that is given."]}, "run_times": {"this_property": ["Our DFT code, r²SCAN single point with density of states (24 atoms, 160 k-points, 896-point k-mesh for the density of states, spin-polarised): 1.7 min on 16 vCPUs (AMD EPYC)."]}}